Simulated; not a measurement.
{"formula": "La2Ir3Sb4", "space_group": "Pnma", "property": "Mössbauer parameters", "of": {"nucleus": "121Sb"}, "method": {"name": "r²SCAN", "program": "dft", "known_error": "In our tests its isomer shifts missed 16 measured ones by 0.5 mm/s on average, and its quadrupole couplings missed 83 measured ones of various elements, three of them Sb's, by 10% in the median."}, "notes": ["The parameters are for atoms at rest. Velocities are for the γ ray of 37.13 keV. The coupling is eQVzz, for the ground level's tabulated quadrupole moment Q of −543 mb (Stone, IAEA, INDC(NDS)-0833, 2021). A site's number counts its element's sites in the structure's order.", "The isomer shift is against InSb, from the density at the nucleus by a straight line that is fitted to the measured shifts of 16 sites. In our tests that line put InSb itself at +0.47 mm/s, and not at zero. How well it ranks similar crystals hasn't been tested.", "Spin–orbit coupling is left out, which can move the gradients at and beside Ir and Sb. In our tests it moved some heavy elements' by next to nothing, and Bi's in Bi₂Se₃ by over half.", "Where the asymmetry is near 1, the signs and Vzz's axis say little."], "caution": "Some of these results are doubtful; see the notes after them.", "structure": {"cell": {"a": 16.373, "b": 4.622, "c": 11.043}, "sites": [["La", "4c", 0.005, 0.25, 0.2483], ["La", "4c", 0.2497, 0.25, 0.0868], ["Ir", "4c", 0.0565, 0.25, 0.9657], ["Ir", "4c", 0.0916, 0.25, 0.5562], ["Ir", "4c", 0.3193, 0.25, 0.7773], ["Sb", "4c", 0.1517, 0.25, 0.7746], ["Sb", "4c", 0.2066, 0.25, 0.3846], ["Sb", "4c", 0.3963, 0.25, 0.5624], ["Sb", "4c", 0.4319, 0.25, 0.9493]], "relaxed_in": "r²SCAN", "starting_structure": "a calculated one from the Materials Project"}, "values": {"sites": {"Sb1": {"isomer_shift_mm_per_s": 1.0, "quadrupole_coupling_mm_per_s": 3.26, "Vzz_1e21_V_per_m2": -7.43, "asymmetry": 0.33, "Vzz_axis": "towards a neighbouring Ir"}, "Sb2": {"isomer_shift_mm_per_s": 0.58, "quadrupole_coupling_mm_per_s": 6.34, "Vzz_1e21_V_per_m2": 14.5, "asymmetry": 1.0}, "Sb3": {"isomer_shift_mm_per_s": 1.77, "quadrupole_coupling_mm_per_s": -5.06, "Vzz_1e21_V_per_m2": 11.5, "asymmetry": 0.04, "Vzz_axis": "at 69° to its shortest bond (to Ir)"}, "Sb4": {"isomer_shift_mm_per_s": 2.05, "quadrupole_coupling_mm_per_s": 4.12, "Vzz_1e21_V_per_m2": -9.4, "asymmetry": 0.36, "Vzz_axis": "at 59° to its shortest bond (to Ir)"}}, "mean_isomer_shift_mm_per_s": 1.35}, "ground_state": {"method": "r²SCAN", "program": "dft", "energy_above_hull_meV_per_atom": 0, "magnetic_order": "none"}, "notes_on_the_results": {"notes": ["At Sb2 the asymmetry is so near 1 that the quadrupole coupling and Vzz have no sign.", "By Löwdin's projections, Sb2's valence shell holds 1.59 s and 3.36 p electrons, of which the p orbital along the axis of Vzz holds 1.22 electrons, and the two across it 1.07 each on average; Sb3's valence shell holds 1.55 s and 3.43 p electrons, of which the p orbital along the axis of Vzz holds 1.10 electrons, and the two across it 1.16 each on average; Sb4's valence shell holds 1.52 s and 3.36 p electrons, of which the p orbital along the axis of Vzz holds 1.21 electrons, and the two across it 1.08 each on average. These counts move charge from anions to cations, so they compare only between sites with like neighbours, and to about 0.03 electron. In our tests an imbalance of under 0.2 electron followed the gradient poorly. In a few test crystals an s electron was worth about −19 mm/s of shift, and a p electron +1."]}, "run_times": {"this_property": ["r²SCAN single point with electric field gradients, 2 runs (36 atoms): 34 s (60 k-points) and 71 s (144 k-points) on 16 vCPUs (AMD EPYC).", "r²SCAN single point (36 atoms, 165 k-points): 1.8 min on 16 vCPUs (AMD EPYC).", "Together these used 56 vCPU-minutes."]}}